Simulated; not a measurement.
{"formula": "CeNiC2", "space_group": "Amm2", "property": "the thermal expansion, the Grüneisen parameter, and the volume and bulk modulus when warm", "method": {"name": "quasi-harmonic phonons, starting from the crystal as relaxed in r²SCAN", "program": "The DFT code; the learned potential PET-OMat", "settings": {"functional": "r2SCAN", "axes": false}, "run_in": "r²SCAN", "in_general": "Phonons at a few wavevectors are calculated with the crystal pulled and pushed, after relaxing it in the chosen functional. Grüneisen's relation gives the expansion, at the volume of 0 K. Further anharmonicity and magnetic disorder are left out. For 50 simple crystals at 300 K, PBEsol and r²SCAN were typically 5–10% off measurement, and one time in ten a quarter off (Adachi, 2009; Corruccini and Gniewek, 1961; others). The DFT code gives the forces and stresses. Our own scripts take the compliance and the phonons by finite differences, and sum over the modes. Learned potentials, on structures that they relaxed, usually guide the choice of wavevectors and swelling."}, "values": {"mean_linear_thermal_expansion_at_300_K_by_r²SCAN_in_10⁻⁶/K": null, "mean_linear_thermal_expansion_from_300_to_1000_K_by_r²SCAN_in_10⁻⁶/K": null, "mean_Grüneisen_parameter_at_300_K_by_r²SCAN": null, "thermal_pressure_coefficient_at_300_K_by_r²SCAN_in_MPa/K": null, "Reuss_bulk_modulus_at_300_K_by_r²SCAN_in_GPa": null, "heat_capacity_at_constant_pressure_at_300_K_by_r²SCAN_in_J/(K·mol_of_atoms)": null, "volume_at_300_K_with_vibrations_by_r²SCAN_in_Å³_per_atom": null, "mean_linear_thermal_expansion_at_300_K_in_the_full_quasi-harmonic_approximation_by_r²SCAN_in_10⁻⁶/K": null, "share_of_the_positive_part_of_the_expansion_at_300_K_that_modes_with_a_negative_Grüneisen_parameter_cancel_by_r²SCAN_in_%": null}, "structure": {"cell": {"a": 3.87, "b": 4.506, "c": 6.047}, "sites": [["Ce", "2a", 0, 0, 0], ["Ni", "2b", 0.5, 0, 0.3943], ["C", "4e", 0.5, 0.1524, 0.7036]], "relaxed_in": "r²SCAN", "starting_structure": "a calculated one from the Materials Project"}, "notes_on_the_results": {"notes": ["Thermal expansion, quasi-harmonic to first order, in the DFT code with r²SCAN. The expansion isn't settled, since in at least one of its runs a moment ended 1.5 μB from its value in the relaxed crystal, because either the moments are delicate or that run settled in another magnetic state."]}, "run_times": {"this_calculation": ["The learned potential PET-OMat, relaxation, and quasi-harmonic phonons in supercells (4-atom unit cell): 37 s on 4 vCPUs (AMD EPYC).", "r²SCAN single point, 85 runs (spin-polarised): from 38 s (8 atoms, 1,440 k-points) to 24 min (24 atoms, 96 k-points) on 16 vCPUs, summing to 8.0 h.", "r²SCAN single point, with its SCF unconverged (24 atoms, 96 k-points, spin-polarised): 11 min on 16 vCPUs (Intel Xeon).", "Together these used 131 vCPU-hours."]}}